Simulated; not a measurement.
{"formula": "La2O3", "space_group": "P-3m1", "property": "a dopant's or impurity's charge states, levels and formation energy", "of": {"defect": "Pb on La's site"}, "series": ["Guests on La's site in La2O3 (P-3m1)", "Pb on La's site in different crystals"], "results": {"r²SCAN": {"method": {"name": "r²SCAN supercell at one k-point, searched from several starting structures in PBEsol, corrected for its size, and set against HSE06's band edges, with the energies of the states that are stable or nearly so from a larger supercell of 120 atoms", "program": "VASP 6.6.1 for the supercells and the alignment of the band edges, and our DFT code for the host's permittivities, gap in HSE06 and competing phases, with our own scripts for the search, the relaxations and the size correction", "known_error": "As it's run here, 16 levels of single donors were 0.12 eV from measured ones on average, or 39% of their mean depth. It gave no value for 4 more, which may be the harder ones. The tests of the method as it's run here weren't blind: the calculation, and our rules for which values count, were refined after results on those cases had been seen, though nothing was fitted to them. With earlier builds and no larger supercell, a blind test missed our pass mark on 20 donors, whose depths were 0.15 eV from measured ones on average (75% of the mean depth). Formation energies were checked only for 8 interstitial 3d metals in Si, and were 0.43 eV (16%) from measured ones on average, and mostly too low.", "formation_energies": "They are VASP's, all lowered by 0.06 eV, which is our DFT code's difference from it on single points at a charge of −1, each with its own elements. That is because VASP's PAW files here are lighter."}, "values": {"host_band_gap_in_HSE06_eV": 5.28, "stable_charges": [1, -1], "transition_levels": [{"charges": "+1/-1", "above_valence_band_eV": 1.75, "below_conduction_band_eV": 3.54}], "formation_energy_with_fermi_level_at_valence_band_top_eV": {"+1": -0.79, "0": 1.14, "-1": 2.7}, "formation_energy_with_fermi_level_in_mid_gap_eV": 0.06, "growth_for_these_energies": {"favours_the_defect": "most", "chemical_potentials_from_elements_at_0_K_eV": {"Pb": -1.48, "La": -7.53}, "in_equilibrium_with": ["O₂ gas at 1000 K and 1 bar", "solid Pb₄La₂O₇"]}}, "bader_charges": {"method": "Bader's partition of r²SCAN's density in our DFT code, on VASP's structures and spins, in units of e. They are usually much smaller than formal charges.", "by_the_cell's_charge": {"+1": {"guest": 2.01, "atom_that_it_replaces": 2.09, "nearest_neighbours": [{"element": "O", "count": 6, "mean_charge": -1.31, "in_the_perfect_crystal": -1.4}]}, "−1": {"guest": 1.29, "atom_that_it_replaces": 2.09, "nearest_neighbours": [{"element": "O", "count": 4, "mean_charge": -1.35, "in_the_perfect_crystal": -1.37}]}}}, "second_code": {"method": "Our DFT code repeated the stable states in r²SCAN as single points on VASP's structures and spins, with its own PAW files and its own energies of the elements. It then searched each for a lower electronic state, with the spin free and the atoms held. The structures, the band edges, any change in a larger supercell and any hydrogen-like estimate are taken from the first calculation, so those aren't checked.", "levels_above_valence_band": {"(+1/−1)": {"VASP_eV": 1.75, "dft_eV": 1.78, "difference_as_percent_of_the_gap": 0.6}}, "formation_energy_from_the_elements_in_mid_gap": {"VASP_eV": 6.17, "dft_eV": 6.11, "difference_as_percent": -1.0}, "search_by_charge": {"+1": "It found no state more than 0.05 eV lower.", "−1": "It found no state more than 0.05 eV lower."}}, "g0w0": {"method": "Our DFT code ran G₀W₀ from r²SCAN, without spin–orbit coupling, on the host's own cell, with a k-mesh of 5×5×4, and on the defect's closed shells, with the supercell's 60 sites and one k-point. A closed shell's quasiparticle gives the level with the atoms held, and our own code corrects that for the cell's size, taking its charge as a point. VASP's energy of the relaxation that follows is added where an electron leaves, and subtracted where one arrives. A level that takes several electrons at once is the mean of its steps. These levels weren't converged in the cell's size or checked against measurements, and a d or f level can depend strongly on the functional from which G₀W₀ starts.", "host's_gap_eV": 5.56, "levels": {"(+1/−1)": {"r²SCAN's_level_as_percent_of_HSE06's_gap": 33, "G₀W₀'s_level_above_its_valence_band_eV": 1.68, "as_percent_of_its_gap": 30, "steps": [{"from_charge": 1, "to_charge": 0, "G₀W₀'s_level_with_the_atoms_held_eV": 3.67, "r²SCAN's_relaxation_energy_eV": 1.7, "change_in_a_larger_supercell_eV": -0.01}, {"from_charge": -1, "to_charge": 0, "G₀W₀'s_level_with_the_atoms_held_eV": 0.69, "r²SCAN's_relaxation_energy_eV": 0.72}]}}}}, "HSE06": {"method": {"name": "HSE06 supercell at one k-point, with the atoms relaxed from where r²SCAN left them after a search in PBEsol, and corrected for its size, with r²SCAN's changes of energy in a larger supercell of 120 atoms", "program": "Our DFT code, after the semilocal runs in VASP 6.6.1, with our own scripts for the search, the relaxations and the size correction", "known_error": "As it's run here, 19 levels of single donors were 0.10 eV from measured ones on average, or 32% of their mean depth. It gave no value for 1 more, which may be the harder ones. The tests of the method as it's run here weren't blind: the calculation, and our rules for which values count, were refined after results on those cases had been seen, though nothing was fitted to them. With an earlier build of VASP, no larger supercell and the atoms held, a blind test missed our pass mark on 20 donors, whose depths were 0.13 eV from measured ones on average (59% of the mean depth)."}, "values": {"host_band_gap_eV": 5.23, "stable_charges": [1, -1], "transition_levels": [{"charges": "+1/-1", "above_valence_band_eV": 1.76, "below_conduction_band_eV": 3.48}]}}, "DD-RSH-CAM": {"method": {"name": "DD-RSH-CAM supercell at one k-point, with the atoms relaxed from where r²SCAN left them after a search in PBEsol, and corrected for its size, with r²SCAN's changes of energy in a larger supercell of 120 atoms", "program": "Our DFT code, after the semilocal runs in VASP 6.6.1, with our own scripts for the search, the relaxations and the size correction", "known_error": "As it's run here, 20 levels of single donors were 0.15 eV from measured ones on average, or 50% of their mean depth, and mostly too deep. The tests of the method as it's run here weren't blind: the calculation, and our rules for which values count, were refined after results on those cases had been seen, though nothing was fitted to them. With an earlier build of VASP, no larger supercell and the atoms held, a blind test missed our pass mark on 17 donors, whose depths were 0.19 eV from measured ones on average (79% of the mean depth)."}, "values": {"host_band_gap_eV": 6.23, "stable_charges": [1, -1], "transition_levels": [{"charges": "+1/-1", "above_valence_band_eV": 2.51, "below_conduction_band_eV": 3.72}]}}}, "formation_energy_from_the_elements_in_mid_gap": {"about": "The guest comes from its element at 0 K, and any atom that it replaces returns to its own, so no compound limits their chemical potentials. The Fermi level is in the middle of HSE06's gap, and each method has its own lowest charge there. The elements have r²SCAN's structures and magnetic orders in each method, but for weak moments and moves worth under 0.05 eV, and any change that r²SCAN found in a larger supercell is added in each. Unless it's noted otherwise, the r²SCAN and rev-vdW-DF2 values are VASP's, shifted by our DFT code's difference from it on single points in r²SCAN. The HSE06 value comes from the same code and supercells as its levels, with no dispersion forces. The rev-vdW-DF2 value comes from single points in VASP on r²SCAN's structures and spins, at each charge within 0.5 eV of the lowest in r²SCAN. HSE06's and rev-vdW-DF2's formation energies haven't been checked against measurements. HSE06's value rests on elemental La, and a hybrid is poorly suited to a metal with partly filled d bands.", "r²SCAN": {"program": "VASP, shifted towards our DFT code", "charge": -1, "energy_eV": 6.11}, "HSE06": {"program": "our DFT code", "charge": -1, "energy_eV": 6.27, "by_charge_with_fermi_level_at_valence_band_top_eV": {"+1": 5.37, "−1": 8.88}}, "rev-vdW-DF2": {"program": "VASP, shifted towards our DFT code", "charge": -1, "energy_eV": 5.68}, "agreement": {"on_the_sign": "they agree", "spread_eV": 0.59, "spread_as_percent_of_the_mean_size": 10}}, "explaining_quantities": {"about": "These are for the first supercell, and the charges that came out stable, except those whose energy is only an estimate. Each functional relaxes from the last one's structure, and stops once it's predicted to gain under 8 meV more (16 in r²SCAN, after its first step), so distances may be a few hundredths of an Å off its own minimum, or still the last one's. One k-point can split bonds that should be equal, by as much as 6% for a soft centre in a narrow gap, and so a splitting of that size doesn't show a real distortion. A guest's move off its site may be false too. Orbitals are Kohn–Sham ones at the supercell's one k-point, which misses the band edges, and count from that functional's own valence-band top with no correction for the cell's charge, so they aren't transition levels. The nearest atoms needn't all be bonded.", "host_band_edges_on_r²SCAN's_structure_with_the_mean_potentials_aligned": {"r²SCAN": {"valence_band_top_eV": 0.0, "conduction_band_bottom_eV": 4.24}, "HSE06": {"valence_band_top_eV": -0.69, "conduction_band_bottom_eV": 4.59}}, "host_static_permittivity_in_r²SCAN_principal_values": [26.0, 26.0, 26.7], "r²SCAN": {"moments_and_shares": "within VASP's atomic spheres", "nearest_atoms_of_the_replaced_atom_Å": {"O": [2.36, 2.36, 2.36, 2.45, 2.73, 2.73, 2.73]}, "by_charge": {"+1": {"nearest_atoms_Å": {"O": [2.19, 2.19, 2.19, 2.34, 2.34, 2.34, 3.61]}, "guest_off_its_site_Å": 0.24, "largest_move_of_a_host_atom_Å": 0.98, "the_cell's_moment_μB": 0, "highest_filled_orbital": {"eV": 0.01, "percent_on_the_guest": 0}, "lowest_empty_orbital": {"eV": 2.46, "percent_on_the_guest": 34}}, "-1": {"nearest_atoms_Å": {"O": [2.41, 2.41, 2.41, 2.43, 2.99, 2.99, 3.0]}, "guest_off_its_site_Å": 0.04, "largest_move_of_a_host_atom_Å": 0.26, "the_cell's_moment_μB": 0, "highest_filled_orbital": {"eV": 0.53, "percent_on_the_guest": 21}, "lowest_empty_orbital": {"eV": 4.38, "percent_on_the_guest": 0}}}}, "HSE06": {"moments_and_shares": "Hirshfeld's and Voronoi's, in our DFT code", "nearest_atoms_of_the_replaced_atom_Å": {"O": [2.36, 2.36, 2.36, 2.44, 2.73, 2.73, 2.73]}, "by_charge": {"+1": {"nearest_atoms_Å": {"O": [2.18, 2.18, 2.18, 2.3, 2.31, 2.31, 3.6]}, "guest_off_its_site_Å": 0.25, "largest_move_of_a_host_atom_Å": 0.99, "the_cell's_moment_μB": 0, "highest_filled_orbital": {"eV": 0.0, "percent_on_the_guest": 0}, "lowest_empty_orbital": {"eV": 3.66, "percent_on_the_guest": 27}}, "-1": {"nearest_atoms_Å": {"O": [2.4, 2.41, 2.41, 2.41, 3.01, 3.01, 3.02]}, "guest_off_its_site_Å": 0.06, "largest_move_of_a_host_atom_Å": 0.27, "the_cell's_moment_μB": 0, "highest_filled_orbital": {"eV": 0.73, "percent_on_the_guest": 22}, "lowest_empty_orbital": {"eV": 5.44, "percent_on_the_guest": 1}}}}, "DD-RSH-CAM": {"moments_and_shares": "Hirshfeld's and Voronoi's, in our DFT code", "nearest_atoms_of_the_replaced_atom_Å": {"O": [2.36, 2.36, 2.36, 2.44, 2.73, 2.73, 2.73]}, "by_charge": {"+1": {"nearest_atoms_Å": {"O": [2.17, 2.17, 2.17, 2.27, 2.27, 2.28], "La": [3.62]}, "guest_off_its_site_Å": 0.24, "largest_move_of_a_host_atom_Å": 1.03, "the_cell's_moment_μB": 0, "highest_filled_orbital": {"eV": 0.0, "percent_on_the_guest": 0}, "lowest_empty_orbital": {"eV": 4.99, "percent_on_the_guest": 26}}, "-1": {"nearest_atoms_Å": {"O": [2.36, 2.39, 2.39, 2.39, 3.06, 3.06, 3.06]}, "guest_off_its_site_Å": 0.08, "largest_move_of_a_host_atom_Å": 0.3, "the_cell's_moment_μB": 0, "highest_filled_orbital": {"eV": 0.92, "percent_on_the_guest": 26}, "lowest_empty_orbital": {"eV": 6.47, "percent_on_the_guest": 1}}}}}, "structure": {"host": {"relaxed_in": "r²SCAN", "relaxed_by": "our DFT code", "cell": {"a": 3.935, "c": 6.127}, "sites": [["La", "2d", "1/3", "2/3", 0.2462], ["O", "1a", 0, 0, 0], ["O", "2d", "1/3", "2/3", 0.6461]], "starting_structure": "a calculated one from the Materials Project"}, "defect_in_r²SCAN": {"supercell_vectors_Å": [[7.871, 0.0, -6.127], [-3.935, 6.816, -6.127], [3.935, 6.816, 6.127]], "the_16_nearest_atoms_from_the_guest_by_charge_Å": {"+1": [["O", 0.02, 1.93, 1.03], ["O", 1.67, -0.98, 1.03], ["O", -1.68, -0.95, 1.03], ["O", -0.01, -1.97, -1.25], ["O", -1.7, 1.0, -1.25], ["O", 1.72, 0.98, -1.25], ["O", 0.0, 0.0, -3.61], ["La", -1.94, -1.12, -2.85], ["La", 1.94, -1.12, -2.85], ["La", 0.0, 2.24, -2.85], ["O", 0.0, 0.0, 3.66], ["La", -3.87, -0.04, 0.26], ["La", 1.9, 3.37, 0.25], ["La", 1.97, -3.34, 0.25], ["La", 3.88, -0.03, 0.27], ["La", -1.91, 3.37, 0.27]], "-1": [["O", 2.02, -1.16, 0.62], ["O", -0.01, 2.33, 0.62], ["O", -2.01, -1.17, 0.62], ["O", 0.0, 0.0, 2.43], ["O", 2.16, 1.28, -1.62], ["O", -2.2, 1.24, -1.61], ["O", 0.03, -2.52, -1.62], ["O", 0.0, 0.0, -3.66], ["La", 0.01, 2.27, -3.01], ["La", -1.97, -1.13, -3.01], ["La", 1.96, -1.15, -3.01], ["La", 1.99, -1.13, 3.05], ["La", -0.02, 2.29, 3.05], ["La", -1.98, -1.16, 3.05], ["La", 3.93, 0.04, -0.05], ["La", 1.97, 3.41, -0.03]]}}}, "notes": {"on all the methods": ["Charges from +1 to −1 were calculated, in a supercell of 60 atoms whose images lie 10.0 Å apart. There, at one mean-value k-point, away from Γ, VASP relaxed 44 defect structures with PBEsol, and then, with r²SCAN, the best at each charge that the defect held. A relaxation stops, often at its first step in the second functional, once it is predicted to gain under 4 meV more in the first or 8 meV in the second (16 after its first step), and that gain is counted. One that runs out of steps may have up to 50 meV left. The size correction (after Kumagai and Oba) uses a static permittivity of 26 to 27 by axis. Of the structures in PBEsol, 28 began from random distortions, at charges of +1, 0 and −1. Where PBEsol left other forms near the best there, the lowest few were relaxed in r²SCAN too. Last, three in PBEsol began from the best structure of a nearby charge. That stage found no clearly lower state that is counted.", "Spin–orbit coupling is left out, and could move a level in the 6p shell of Pb by half an eV or more, though hardly one in its 6s shell. Much of the conduction-band bottom lies on La, whose 4f levels r²SCAN misplaces, so the defect's levels are less sure than usual.", "Only the nearest neighbours are listed, so longer bonds may be left out.", "Every value leaves out spin–orbit coupling, which in r²SCAN hardly changes the host's gap.", "The host was relaxed with its symmetry kept. On a coarser k-mesh that both codes took, VASP's gap with the supercell's PAW files differs from our DFT code's in HSE06 by +0.012 eV (+0.2%), and in DD-RSH-CAM by +0.013 eV (+0.2%).", "DD-RSH-CAM's share of exact exchange comes from the electronic permittivity in r²SCAN, and wasn't made self-consistent. Fitted to the screening in the random-phase approximation on r²SCAN's bands, its inverse range is 1.44 Å⁻¹.", "The search can still miss a lower structure. In 91 settled defects of a random sample, twelve further random starting structures at each charge that they held lowered the least energy at some Fermi level by over 0.1 eV in 11, in r²SCAN's first supercell. The median of those falls was 0.4 eV (17% of the gap), and the largest 1.9 eV. Counting unstable charges too, 27 of 424 states fell by over 0.1 eV. This record's values include no such further random structures.", "To scale any error here, 0.1 eV is 1.9% of this crystal's gap in HSE06. The tests and other runs of ours that the methods' notes cite mostly used earlier builds of the programs."], "on r²SCAN": ["Aligned by the mean electrostatic potential, HSE06's valence-band top lies 0.69 eV below r²SCAN's, and its conduction-band bottom 0.35 eV above r²SCAN's, whose gap is 4.24 eV with the supercell's settings. Unless it is said below, a deep level stays put while those edges move, so its depth changes by that edge's shift.", "With r²SCAN, VASP also relaxed the states that are stable or nearly so in a larger supercell, of 120 atoms whose images lie 13.6 Å apart, and corrected them likewise. That changed their energies by +0.01 eV at +1, 0.00 eV at 0, −0.01 eV at 0 with the hole trapped and 0.00 eV at −1. The results include those changes, while the structures and the relaxation that follows a capture are the first cell's. Any other charge takes the change of the nearest one that was repeated without a trapped carrier. Counting from the valence-band top, the first cell alone gave (+1/−1) at 1.75 eV.", "The level (+1/−1) takes more than one electron at once (negative U), and there the charge 0 lies 0.19 eV higher.", "At a charge of +1, it has 6 O at 2.19 to 2.34 Å, where La had 7 O at 2.37 to 2.73 Å (of which 1 O is now 3.66 Å away), and one O atom has moved 1.0 Å away from the defect's site. At a charge of −1, it has 4 O at 2.42 Å, where La had 7 O at 2.37 to 2.73 Å (of which 3 O are now 2.99 Å away).", "Of that relaxation, 0.34 eV is the correction for the cell's size, mostly for the ions' polarisation beyond it. The motion and its forces are only those within the cell. By the forces that set off that motion, the phonons' mean energy is 47 meV. That makes the band 0.67 eV wide at half its height in the cold, and 0.78 eV at 300 K. The two states' parabolas cross 0.40 eV up, which is the classical barrier to capture without light. Any error in HSE06's gap passes into these energies. That isn't among the levels above, since the state at a charge of 0 misses being stable by 0.19 eV where it comes nearest. In that state, with one unpaired electron and 67% of the atoms' spin on one Pb and three O, it has 4 O at 2.26 to 2.35 Å, where La had 7 O at 2.37 to 2.73 Å (of which 3 O are now 2.99 Å away). Stiff modes rule the phonons' mean energy, and far softer ones the atoms' motion, so that Huang–Rhys factor can't be trusted. In our tests of an earlier version of this method in GaN, emission peaks were 0.15 to 0.9 eV too low, or 4 to 26% of its gap.", "O₂ is taken as no richer than at 1000 K and 1 bar, and all else is at 0 K. With the Fermi level less than 0.79 eV above the valence-band top, or less than 2.58 eV below the conduction-band bottom, its energy is below zero, so it would form until it had pushed the Fermi level back.", "HSE06 often makes so wide a gap too narrow, by a few tenths of an eV or, in the widest, by over 2 eV, so levels may lie further from one edge or both than is given, and one just inside the true gap may be missed. The edges' error also passes into the formation energies of charged states, and of those with a shallow or localised carrier.", "The chemical potentials rest on energies at 0 K in r²SCAN, by our DFT code, of the elements, the host and any competing phases, each relaxed within its symmetry and searched for lower magnetic states in small cells. Those phases were picked from lists of known and predicted crystals by earlier calculations and learned potentials' estimates, so one may have been missed. Unmeasured cells that seem to be only the host with a little of the guest weren't counted."], "on HSE06": ["Our DFT code then relaxed the perfect cell and four of the defect's structures in HSE06, on the same lattice. The perfect cell's atoms moved by up to 0.01 Å, which gained 0.01 eV, and the defect's structures were given the same moves beforehand. The valence-band top and the gap of 5.23 eV are HSE06's by our DFT code for the crystal's own cell, whose atoms were relaxed likewise, but on a k-mesh and with its symmetry kept. That narrowed the gap by 0.05 eV.", "At each structure's end our DFT code searched for a lower electronic state, with the net spin free. The atoms were held in that search, so it can miss a state that is lower only once they have moved. For the states that count it found none more than 0.03 eV lower.", "With r²SCAN, VASP also relaxed the states that are stable or nearly so in a larger supercell, of 120 atoms whose images lie 13.6 Å apart, and corrected them likewise. That changed their energies by +0.01 eV at +1, 0.00 eV at 0 and 0.00 eV at −1. HSE06 wasn't run in that cell, and its energies at those charges are given the same changes. Any other charge takes the change of the nearest one that was repeated without a trapped carrier. Where its own hole is spread and not trapped, that state takes the change of the one without it.", "As the Fermi level rises through the gap, the defect's charge goes from +1 to −1. (+1/−1) lies 1.76 eV above the valence-band top and 3.48 eV below the conduction-band bottom. It takes more than one electron at once (negative U), and there the charge 0 lies 0.29 eV higher.", "Counting from the valence-band top, the study from r²SCAN's energies, in HSE06's gap of 5.28 eV on r²SCAN's structure, has (+1/−1) at 1.75 eV.", "At a charge of +1, it has 6 O at 2.18 to 2.31 Å, where La had 7 O at 2.36 to 2.73 Å (of which 1 O is now 3.69 Å away), and lies 0.3 Å off the site, and one O atom has moved 1.0 Å away from the defect's site. At a charge of −1, it has 4 O at 2.41 Å, where La had 7 O at 2.36 to 2.73 Å (of which 3 O are now 3.01 Å away).", "The defect's own relaxation in HSE06 gained 0.02 eV at +1, 0.02 eV at 0 and 0.02 eV at −1.", "The following capture's numbers are only for information, and aren't settled, since one of its two states isn't counted as stable. At a charge of +1 the defect can capture an electron from the conduction-band bottom, which frees 3.19 eV. The atoms then move, by 10.3 amu^½ Å in mass-weighted distance, and give 1.82 eV to phonons, so the emission peaks at 1.37 eV. Of that relaxation, 0.35 eV is the correction for the cell's size, mostly for the ions' polarisation beyond it. The motion and its forces are only those within the cell. By the forces that set off that motion, the phonons' mean energy is 49 meV, and so the Huang–Rhys factor is 37. That makes the band 0.70 eV wide at half its height in the cold, and 0.82 eV at 300 K. The two states' parabolas cross 0.26 eV up, which is the classical barrier to capture without light. Any error in HSE06's gap passes into these energies. This capture is at the level (+1/0), 2.05 eV above the valence-band top and 3.19 eV below the conduction-band bottom. That isn't among the levels above, since the state at a charge of 0 misses being stable by 0.29 eV where it comes nearest. In that state, with one unpaired electron and 76% of the atoms' spin on one Pb and three O, it has 4 O at 2.21 to 2.30 Å, where La had 7 O at 2.36 to 2.73 Å (of which 3 O are now 3.06 Å away).", "HSE06 often makes so wide a gap too narrow, by a few tenths of an eV or, in the widest, by over 2 eV, so levels may lie further from one edge or both than is given, and one just inside the true gap may be missed."], "on DD-RSH-CAM": ["Our DFT code then relaxed the perfect cell and four of the defect's structures in DD-RSH-CAM, on the same lattice. The perfect cell's atoms moved by up to 0.01 Å, which gained 0.03 eV, and the defect's structures were given the same moves beforehand. The valence-band top and the gap of 6.23 eV are DD-RSH-CAM's by our DFT code for the crystal's own cell, whose atoms were relaxed likewise, but on a k-mesh and with its symmetry kept. That narrowed the gap by 0.07 eV. DD-RSH-CAM's share of exact exchange falls from 100% at short range to 22% at long range, which is the inverse of the crystal's electronic permittivity, and is half way between at 0.3 Å.", "At each structure's end our DFT code searched for a lower electronic state, with the net spin free. The atoms were held in that search, so it can miss a state that is lower only once they have moved. For the states that count it found none more than 0.03 eV lower.", "With r²SCAN, VASP also relaxed the states that are stable or nearly so in a larger supercell, of 120 atoms whose images lie 13.6 Å apart, and corrected them likewise. That changed their energies by +0.01 eV at +1, 0.00 eV at 0 and 0.00 eV at −1. DD-RSH-CAM wasn't run in that cell, and its energies at those charges are given the same changes. Any other charge takes the change of the nearest one that was repeated without a trapped carrier. Where its own hole is spread and not trapped, that state takes the change of the one without it.", "As the Fermi level rises through the gap, the defect's charge goes from +1 to −1. (+1/−1) lies 2.51 eV above the valence-band top and 3.72 eV below the conduction-band bottom. It takes more than one electron at once (negative U), and there the charge 0 lies 0.31 eV higher.", "Counting from the valence-band top, the study from r²SCAN's energies, in HSE06's gap of 5.3 eV, has (+1/−1) at 1.75 eV. That puts (+1/−1) 3.54 eV below HSE06's conduction-band bottom.", "At a charge of +1, it has 6 O at 2.17 to 2.28 Å, where La had 7 O at 2.36 to 2.73 Å (of which 1 O is now 3.71 Å away), and one O atom has moved 1.0 Å away from the defect's site. At a charge of −1, it has 4 O at 2.36 to 2.39 Å, where La had 7 O at 2.36 to 2.73 Å (of which 3 O are now 3.06 Å away).", "The defect's own relaxation in DD-RSH-CAM gained 0.08 eV at +1, 0.12 eV at 0 and 0.04 eV at −1.", "The following capture's numbers are only for information, and aren't settled, since one of its two states isn't counted as stable. At a charge of +1 the defect can capture an electron from the conduction-band bottom, which frees 3.42 eV. The atoms then move, by 11.3 amu^½ Å in mass-weighted distance, and give 2.02 eV to phonons, so the emission peaks at 1.39 eV. Of that relaxation, 0.36 eV is the correction for the cell's size, mostly for the ions' polarisation beyond it. The motion and its forces are only those within the cell. By the forces that set off that motion, the phonons' mean energy is 47 meV, and so the Huang–Rhys factor is 43. That makes the band 0.73 eV wide at half its height in the cold, and 0.86 eV at 300 K. The two states' parabolas cross 0.24 eV up, which is the classical barrier to capture without light. Any error in DD-RSH-CAM's gap passes into these energies. This capture is at the level (+1/0), 2.82 eV above the valence-band top and 3.42 eV below the conduction-band bottom. That isn't among the levels above, since the state at a charge of 0 misses being stable by 0.31 eV where it comes nearest. In that state, with one unpaired electron and 83% of the atoms' spin on one Pb and three O, it has 4 O at 2.20 to 2.25 Å, where La had 7 O at 2.36 to 2.73 Å (of which 3 O are now 3.12 Å away).", "In our tests on oxides of Zn, Cd or main-group metals, DD-RSH-CAM's gap was usually wider than the measured one, in nine of them by 0.7 eV on average. So this gap may be too wide, and levels may lie nearer one edge or both than is given."]}, "run_times": ["HSE06 single point, with a search for lower states, in our DFT code, 2 runs (60 atoms): 315 to 1,095 s each on 8 vCPUs (AMD EPYC, Intel Xeon).", "HSE06 relaxation, with a search for lower states, in our DFT code, 5 runs (60 atoms): 194 to 2,300 s each on 8 vCPUs (AMD EPYC, Intel Xeon).", "HSE06 band edges of the host in our DFT code (5 atoms): 12 s on 16 vCPUs (AMD EPYC).", "HSE06 relaxation of the host's own cell in our DFT code (5 atoms): 23 s on 8 vCPUs (AMD EPYC).", "HSE06 band edges of the host in our DFT code (5 atoms): 26 s on 8 vCPUs (AMD EPYC).", "DD-RSH-CAM single point, with a search for lower states, in our DFT code, 2 runs (60 atoms): 382 to 1,256 s each on 8 vCPUs (AMD EPYC, Intel Xeon).", "DD-RSH-CAM relaxation, with a search for lower states, in our DFT code, 5 runs (60 atoms): 399 to 4,895 s each on 8 vCPUs (AMD EPYC, Intel Xeon).", "DD-RSH-CAM band edges of the host in our DFT code (5 atoms): 14 s on 16 vCPUs (AMD EPYC).", "DD-RSH-CAM relaxation of the host's own cell in our DFT code (5 atoms): 40 s on 8 vCPUs (Intel Xeon).", "DD-RSH-CAM band edges of the host in our DFT code (5 atoms): 98 s on 8 vCPUs (Intel Xeon).", "HSE06 single point of a reference in our DFT code, 2 runs (1 to 4 atoms): 18 to 67 s each on 8 vCPUs (AMD EPYC).", "r²SCAN single point, with a search for lower states, in our DFT code, 3 runs (60 atoms): 43 to 45 s each on 8 vCPUs (AMD EPYC).", "r²SCAN single point of a reference in our DFT code, 2 runs (1 to 4 atoms): 4 to 5 s each on 8 vCPUs (AMD EPYC).", "G₀W₀ of the host in our DFT code (5 atoms): 14 s on 16 vCPUs (AMD EPYC).", "G₀W₀ of a doped supercell in our DFT code, 2 runs (60 atoms): 211 to 814 s each on 16 vCPUs (Intel Xeon)."]}